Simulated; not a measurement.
{"formula": "Pd3Pt3Zn", "space_group": "P6_3/m", "property": "plasma frequency and Fermi velocity", "method": {"name": "r²SCAN", "program": "The DFT code and BoltzTraP2 26.3.1", "known_error": "In our tests on 28 metals, its plasma frequencies missed the measured ones by 13% in the median and were mostly too high, most of all in the magnets Fe and FeSn, at 1.7 and 2.6 times the measured."}, "notes": ["BoltzTraP2 interpolated the bands from 6322 irreducible k-points. The sums over the Fermi surface are at 300 K, without spin–orbit coupling. The plasma frequency is Drude's, unscreened. All electrons are taken to have one mean free path λ, which isn't calculated. Correlations that make electrons heavier are left out.", "These are the figures of the magnetic order that is given, and can change much with that order."], "caution": "The crystal's structure or ground state is in some doubt; see the notes after the results.", "values": {"plasma_frequency_eV": 3.33, "rms_fermi_velocity_1e5_m_per_s": 2.2, "resistivity_times_mean_free_path_1e-16_ohm_m2": 12.1, "lowest_plasma_frequency_eV": 3.06, "highest_plasma_frequency_eV": 3.82, "resistivity_times_mean_free_path_along_best_axis_1e-16_ohm_m2": 9.17, "resistivity_times_mean_free_path_along_worst_axis_1e-16_ohm_m2": 14.4, "spin_polarisation_of_current_percent": 14}, "structure": {"cell": {"a": 7.262, "c": 4.578}, "sites": [["Pd", "6h", 0.4731, 0.0909, 0.25], ["Pt", "6h", 0.0472, 0.8061, 0.25], ["Zn", "2c", "1/3", "2/3", 0.25]], "relaxed_in": "r²SCAN", "starting_structure": "a calculated one from the Alexandria database"}, "ground_state": {"method": "r²SCAN", "program": "dft", "energy_above_hull_meV_per_atom": 64, "magnetic_order": "ferromagnetic", "kind_of_order_is_decided_in_this_method": false}, "notes_on_the_results": {"notes": ["The plasma frequency is 3.06 eV in the ab plane and 3.82 along c, with a root mean square of 3.33.", "The resistivity times λ is 14.4 × 10⁻¹⁶ Ω m² in the ab plane and 9.17 along c, with a harmonic mean of 12.1.", "The mean plasma frequency is 2.52 eV for the majority spin and 2.18 eV for the minority spin, which add in squares. In these sums the two spins have 0.39 and 0.91 states per eV and atom, with root-mean-square velocities of 3.03 and 1.73 × 10⁵ m/s. With one relaxation time, the current's spin polarisation is 14%, in favour of the majority spin.", "The remaining notes are on the crystal's structure and ground state.", "The magnetic order is undecided, since the lowest states are too close to rank with confidence. DFT often gives a metal weak moments that the real one lacks, so this one's may not be real.", "The moments vanish in a run with spin–orbit coupling, so the magnetic order that is given may exist only without it."]}, "run_times": {"this_property": ["r²SCAN single point with band energies, 35 runs (14 atoms, 539 k-points, spin-polarised): from 32 s (bands at 54 k-points) to 2.1 min (bands at 320 k-points) on 16 vCPUs, summing to 40 min.", "BoltzTraP2, band interpolation and Boltzmann transport, 5 runs (14 atoms, 24 bands): from 7 s (54 irreducible k-points) to 45 s (2,205 irreducible k-points) on 4 vCPUs (AMD EPYC), summing to 98 s.", "BoltzTraP2, band interpolation and Boltzmann transport (14 atoms, 23 bands, 6,322 irreducible k-points): 2.9 min on 32 vCPUs (AMD EPYC).", "Together these used 12 vCPU-hours."]}}